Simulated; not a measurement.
{"formula": "Hf2Al4C5", "space_group": "R-3m", "property": "surface energy and work function", "of": {"face": "(1 0 -1 1)", "terminations": ["half a plane of Hf, with C at 0.28 Å beneath it as cut", "half a plane of Hf, with Hf at 0.77 Å beneath it as cut"]}, "method": {"name": "r²SCAN on a slab", "program": "dft", "known_error": "In our r²SCAN tests, work functions were 0.2 eV too low on average and up to 0.7 (37 faces of 16 crystals), and five elements' mean surface energies within 21% of measurement; compounds' are untested."}, "notes": ["The surface stress is rough: in our test on one face of a metal, it went from 0.8 to 1.9 N/m with the mesh and the thickness.", "The cut leaves half of one plane on each side, and a face that ends in a whole plane can have very different values.", "The cut breaks 13.2 Hf–C (2.34 to 2.36 Å) and 8.8 Al–C (1.95 to 2.12 Å) bonds per nm², for the two new faces together.", "The slab's two sides differ, so its energy and stress are their means, and any pair of numbers is in the order of the terminations.", "The slab is bare and stoichiometric. A learned potential (PET-OMat) chose its cut and starting positions, from which r²SCAN relaxed it, with its middle held. A reconstruction may have been missed, and no other thickness was tried.", "The values leave out spin–orbit coupling."], "structure": {"cell": {"a": 3.32, "c": 40.822}, "sites": [["Hf", "6c", 0, 0, 0.366], ["Al", "6c", 0, 0, 0.0887], ["Al", "6c", 0, 0, 0.1892], ["C", "3a", 0, 0, 0], ["C", "6c", 0, 0, 0.136], ["C", "6c", 0, 0, 0.2671]], "relaxed_in": "r²SCAN", "starting_structure": "a calculated one from the Materials Project", "slab": {"atoms": 88, "thickness_A": 11.5, "surface_cell": {"a": 6.64, "b": 13.74, "gamma": 96.9}}}, "values": {"mean_surface_energy_J_per_m2": 2.98, "work_function_eV": [4.12, 3.76], "mean_tensile_surface_stress_averaged_over_directions_N_per_m": -0.8, "outer_atoms_move_out_from_slab_middle_A": [{"Hf": -0.27}, {"Hf": -0.26}]}, "ground_state": {"method": "r²SCAN", "program": "dft", "energy_above_hull_meV_per_atom": 19, "magnetic_order": "none"}, "notes_on_the_results": {"notes": ["Another cut of this face gives 3.0 J/m², as the mean of its two sides."]}, "run_times": {"this_property": ["The learned potential PET-OMat, first guess at the structure, which DFT may not use (11 atoms): 10 s on 4 vCPUs (Intel Xeon).", "The learned potential PET-OMat, screening and relaxations of candidate slabs, 3 runs (at most 112 atoms): from 71 s (1 face) to 4.4 min (13 faces) on 16 vCPUs (AMD EPYC), summing to 8.3 min.", "r²SCAN relaxation in a fixed cell, 4 runs (cell with vacuum): from 8 s (11 atoms, 121 k-points, 3 steps) to 3.1 min (88 atoms, 18 k-points, 7 steps) on 16 vCPUs (AMD EPYC), summing to 5.8 min.", "r²SCAN single point (11 atoms, 289 k-points, cell with vacuum): 15 s on 4 vCPUs (AMD EPYC).", "r²SCAN single point, 7 runs: from 18 s (11 atoms, 1,445 k-points) to 3.4 min (88 atoms, 36 k-points, cell with vacuum) on 16 vCPUs (AMD EPYC), summing to 8.5 min.", "Together these used 6.0 vCPU-hours.", "These runs were for 4 cuts of its faces together."]}}